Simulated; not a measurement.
{"formula": "Mg2Si2As3P", "space_group": "C2", "property": "point defect", "of": {"defect": "interstitial H"}, "method": {"name": "HSE06 supercell at one k-point, with the atoms held where r²SCAN left them after a search in PBEsol, and corrected for its size", "program": "VASP 6.6.1, with our DFT code for the band gap and the permittivities, and pydefect 0.10.1 for the correction", "known_error": "Hydrogen's levels were 0.09 eV from measured ones on average in eight semiconductors."}, "notes": ["Charges from +1 to −1 were calculated, in a supercell of 48 atoms whose images lie 10.7 Å apart. There, at one mean-value k-point, away from Γ, VASP relaxed eleven defect structures with PBEsol, and then, with r²SCAN, the best at each charge that the defect held. A relaxation stops, often at its first step in the second functional, once it is predicted to gain under 4 meV more in the first or 8 meV in the second, and that gain is counted. One that runs out of steps may have up to 50 meV left. The size correction (after Kumagai and Oba) uses a static permittivity of 10.6 to 10.9 by axis.", "Only its likeliest places were calculated, so a lower one may have been missed. Only the nearest neighbours are listed, so longer bonds may be left out.", "The remaining notes are on the crystal's structure and ground state.", "The gap in r²SCAN is typically 20 to 30% too narrow, by our tests."], "values": {"host_band_gap_eV": 1.84, "stable_charges": [1, -1], "transition_levels": [{"charges": "+1/-1", "above_valence_band_eV": 1.25, "below_conduction_band_eV": 0.58}]}, "structure": {"cell": {"a": 12.021, "b": 5.885, "c": 5.848, "beta": 118.53}, "sites": [["Mg", "4c", 0.1212, 0, 0.8647], ["Si", "4c", 0.123, 0.4879, 0.3784], ["As", "2a", 0, 0.7034, 0], ["As", "4c", 0.2501, 0.7409, 0.7149], ["P", "2b", 0, 0.2853, 0.5]], "relaxed_in": "r²SCAN", "starting_structure": "a calculated one from the Open Quantum Materials Database"}, "ground_state": {"method": "r²SCAN", "program": "our DFT code", "energy_above_hull_meV_per_atom": 2, "magnetic_order": "none"}, "notes_on_the_results": {"notes": ["VASP then ran HSE06 on three of the defect's structures and on the perfect cell, with the atoms held. Those are the states that were stable in r²SCAN or might become so, and the hybrid hasn't tested any other charge. The valence-band top is the perfect cell's highest level, moved by r²SCAN's step from its k-point to the true top, and the gap of 1.8 eV is HSE06's by our DFT code.", "As the Fermi level rises through the gap, the defect's charge goes from +1 to −1. (+1/−1) lies 1.25 eV above the valence-band top and 0.58 eV below the conduction-band bottom. It takes more than one electron at once (negative U), and there the charge 0 lies 0.54 eV higher by a hydrogen-like estimate.", "Counting from the valence-band top, the study from r²SCAN's energies, in the same gap, has (+1/−1) at 1.19 eV.", "At a charge of +1, it has 1 P at 1.41 Å. At a charge of −1, it has 1 Si at 1.55 Å."]}, "run_times": {"this_property": ["Our DFT code, r²SCAN single point (8 atoms, 60 k-points): 12 s on 4 vCPUs (Intel Xeon Platinum 8259CL).", "Our DFT code, HSE06 single point with band energies (8 atoms, 60 k-points, bands at 4 k-points): 65 s on 16 vCPUs (AMD EPYC).", "Our DFT code, r²SCAN single point with band energies (8 atoms, 5×5×5 k-mesh, bands at 4 k-points): 11 s on 4 vCPUs (AMD EPYC).", "Our DFT code, r²SCAN DFPT Γ-point phonons, permittivity and Born charges with their ground state (8 atoms, 75 k-points, further k-points of its own for the field's response): 75 s on 4 vCPUs (Intel Xeon 6975P-C).", "pydefect, finite-size charge corrections, 13 runs: 2 to 3 s each on 4 vCPUs, summing to 29 s.", "Its runs, timed or not, include those on the perfect crystal, and the semilocal search for the defect's structures."]}}